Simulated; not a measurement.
{"formula": "SrCaZr8(PO4)12", "space_group": "P-1", "property": "spin–orbit splittings at the band edges", "method": {"name": "r²SCAN with spin–orbit coupling", "program": "dft", "known_error": "In our tests on 11 semiconductors with no atom heavier than tellurium, r²SCAN's split-off energies were typically 5% under the measured ones (in Carrier and Wei, arXiv:cond-mat/0403409), while its gaps are usually too narrow, and its spin splittings have had only one test against measurement (Sakano et al., arXiv:1205.3005)."}, "notes": ["The bands, and so the gap, were made self-consistent with spin–orbit coupling, with no atom moved.", "The crystal has an inversion, which with time reversal keeps every level twofold, so no band's spins are split.", "But for a few atoms, the crystal's cell is nearly 2 copies of a smaller one. The smaller cell's bands and phonon branches are folded into this one's zone, so a gap may be direct, or a state or mode lie at Γ, only by that folding.", "Coordinates of k are in the reciprocal axes of the conventional cell.", "The remaining notes are on the crystal's structure and ground state.", "The gap in r²SCAN is typically 20 to 30% too narrow, by our tests."], "values": {"r²SCAN_gap_without_the_coupling_eV": 5.09, "r²SCAN_gap_with_the_coupling_eV": 5.08, "valence_top_at": "zone-boundary point k = (0, 0.5, 0)", "conduction_bottom_at": "zone-boundary point k = (0, 0.5, 0)", "valence_spin_splitting_meV": 0, "valence_spin_splitting_coefficient_α_eV_Å": 0, "conduction_spin_splitting_meV": 0, "conduction_spin_splitting_coefficient_α_eV_Å": 0}, "structure": {"cell": {"a": 8.791, "b": 9.22, "c": 15.225, "alpha": 105.99, "beta": 89.99, "gamma": 118.46}, "sites": [["Sr", "1a", 0, 0, 0], ["Ca", "1f", 0.5, 0, 0.5], ["Zr", "2i", 0.0367, 0.0743, 0.6796], ["Zr", "2i", 0.2243, 0.4496, 0.077], ["Zr", "2i", 0.2773, 0.5552, 0.4277], ["Zr", "2i", 0.4618, 0.9246, 0.8215], ["P", "2i", 0.1654, 0.7581, 0.6223], ["P", "2i", 0.2286, 0.7587, 0.9858], ["P", "2i", 0.2466, 0.7607, 0.2742], ["P", "2i", 0.2605, 0.2444, 0.2298], ["P", "2i", 0.272, 0.2426, 0.515], ["P", "2i", 0.3338, 0.242, 0.8794], ["O", "2i", 0.0119, 0.4115, 0.4041], ["O", "2i", 0.0493, 0.7377, 0.9562], ["O", "2i", 0.0874, 0.7856, 0.2733], ["O", "2i", 0.0964, 0.0872, 0.2395], ["O", "2i", 0.141, 0.9122, 0.6256], ["O", "2i", 0.1681, 0.2171, 0.5949], ["O", "2i", 0.1769, 0.09, 0.4267], ["O", "2i", 0.2021, 0.5898, 0.1996], ["O", "2i", 0.1987, 0.5938, 1.0059], ["O", "2i", 0.2223, 0.2648, 0.1362], ["O", "2i", 0.2235, 0.2634, 0.9557], ["O", "2i", 0.241, 0.215, 0.787], ["O", "2i", 0.2548, 0.7812, 0.7148], ["O", "2i", 0.2819, 0.7475, 0.5471], ["O", "2i", 0.2914, 0.7511, 0.3701], ["O", "2i", 0.3056, 0.4132, 0.5002], ["O", "2i", 0.3012, 0.4101, 0.3081], ["O", "2i", 0.3184, 0.9165, 0.0727], ["O", "2i", 0.336, 0.7824, 0.9071], ["O", "2i", 0.3545, 0.086, 0.8782], ["O", "2i", 0.4081, 0.9126, 0.2581], ["O", "2i", 0.4196, 0.2191, 0.2304], ["O", "2i", 0.4488, 0.253, 0.539], ["O", "2i", 0.4877, 0.592, 0.0984]], "relaxed_in": "r²SCAN", "starting_structure": "a calculated one from the Materials Project"}, "ground_state": {"method": "r²SCAN", "program": "dft", "energy_above_hull_meV_per_atom": 1, "magnetic_order": "none"}, "notes_on_the_results": {"notes": ["Without the coupling, neither edge is a threefold level that lies clear of the other bands, so no split-off energy is given."]}, "run_times": {"this_property": ["r²SCAN+SOC single point with band energies (70 atoms, 12 k-points, with a search for the band edges over many further k-points): 1.9 min on 16 vCPUs (Intel Xeon)."]}}